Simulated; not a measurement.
{"formula": "MnCrGeF6", "space_group": "Cc", "property": "effective masses", "method": {"name": "r²SCAN+U without spin–orbit coupling or phonons, as the bare bands' conductivity masses, averaged over each edge's carriers at 300 K", "program": "The DFT code and BoltzTraP2 26.3.1"}, "notes": ["A carrier's mass is the harmonic mean over directions.", "The distance to the next band is the least at one k-point, among the states within 0.1 eV of the edge.", "The moments are held in their order, which a real crystal may have lost at 300 K. Another order, even of nearly the same energy, can halve or double a heavy mass.", "Values are capped at 50 mₑ. A heavier mass is only rough, and the interpolation's noise can make it far too light.", "These masses can depend strongly on the U, and with the same U two codes differed by a quarter in one of our tests. Real carriers in such a crystal may hop as small polarons, which are left out.", "Coordinates of k are in the reciprocal axes of the conventional cell.", "The remaining notes are on the crystal's structure and ground state.", "In our tests on five chlorides and bromides, the gap in r²SCAN with a U was up to 1.5 eV too narrow. We have tested no fluoride, whose gap may be several eV too narrow.", "r²SCAN+U can choose the wrong magnetic order, or give one to a crystal that really has none.", "With a U, an order of the d orbitals can distort a crystal far more than it really does."], "caution": "Some of these results are doubtful; see the notes after them.", "values": {"electron_mass_mₑ": 4.0, "electron_masses_by_direction_mₑ": {"at 7° from [101]": 2.8, "along b": 3.9, "at 24° from [10−1]": 7.6}, "electron_density_of_states_mass_mₑ": 5.9, "effective_density_of_conduction_states_at_300_K_per_cm3": 3.6e+20, "conduction_bottom_at": "near k = (0.13, 0.68, −0.11)", "distance_to_the_next_conduction_band_of_its_spin_eV": 0.28, "hole_mass_mₑ": "over 50", "hole_masses_by_direction_mₑ": {"along a": 24, "along b": "over 50", "normal to the ab plane": "over 50"}, "hole_density_of_states_mass_mₑ": 22, "effective_density_of_valence_states_at_300_K_per_cm3": 2.5e+21, "valence_top_at": "zone-boundary point k = (0, 1, 0.5)", "distance_to_the_next_valence_band_of_its_spin_eV": 0.24}, "structure": {"cell": {"a": 5.389, "b": 11.081, "c": 9.439, "beta": 95.57}, "sites": [["Mn", "4a", 0, 0.1417, 0], ["Cr", "4a", 0.011, 0.1563, 0.4792], ["Ge", "4a", 0.0416, 0.4998, 0.7294], ["F", "4a", 0.161, 0.0078, 0.4167], ["F", "4a", 0.1866, 0.3839, 0.8641], ["F", "4a", 0.2011, 0.3738, 0.3376], ["F", "4a", 0.327, 0.212, 0.5747], ["F", "4a", 0.3377, 0.4864, 0.6323], ["F", "4a", 0.3456, 0.2069, 0.0568]], "relaxed_in": "r²SCAN+U (U = 1.7 eV on Mn and 1 eV on Cr)", "starting_structure": "a calculated one from the Alexandria database"}, "ground_state": {"method": "r²SCAN+U", "program": "dft", "energy_above_hull_meV_per_atom": 163, "magnetic_order": "antiferromagnetic", "kind_of_order_is_decided_in_this_method": false}, "notes_on_the_results": {"notes": ["The conduction band comes within 0.02 eV of its bottom at a point near k = (0.12, 0.7, −0.11) too.", "The valence band comes within 0.02 eV of its top at a point near k = (0.12, 0.7, −0.11) too.", "Holes, whose edge lies at the zone-boundary point k = (0, 1, 0.5): 23.8 mₑ along a, 68 along b and 3900 normal to the ab plane, with a harmonic mean of 53. Their band comes within 0.02 eV of that edge at a point near k = (0.12, 0.7, −0.11), where the gap counts as direct. Their density-of-states mass, with all bands and valleys, is 21.7 mₑ. At the edge's own wavevector, the next band of its spin lies 0.32 eV lower. Among the states within 0.1 eV of the edge, that vertical distance falls to about 0.24 eV.", "HSE06 puts the conduction bottom at zone-boundary point k = (0, 1, 0), so the electrons' masses may differ from these.", "HSE06 puts the valence top at zone-boundary point k = (0, 1, 0), so the holes' masses may differ from these.", "The remaining notes are on the crystal's structure and ground state.", "The crystal's relaxation moved far from the starting structure.", "The crystal's relaxation began in space group P-31c with 18 atoms in the primitive cell, and didn't keep that symmetry.", "The magnetic order is undecided, since the lowest states are too close to rank with confidence.", "The gap depends on the order: in r²SCAN+U and on the same k-points, another state, with a net moment of 1.0 μB per formula unit, has a gap that is 0.08 eV narrower."], "on_the_method": {"known_error": "We have no test on magnets or on bands as narrow as its electrons' and holes', whose masses depend strongly on the functional and the U, and whose real carriers often hop as small polarons."}}, "run_times": {"this_property": ["r²SCAN+U single point with band energies, 5 runs (18 atoms, 160 k-points, spin-polarised): from 49 s (bands at 1 k-point) to 2.3 min (bands at 320 k-points) on 16 vCPUs (AMD EPYC), summing to 8.0 min.", "BoltzTraP2, band interpolation and Boltzmann transport (18 atoms, 10 bands, 361 irreducible k-points): 8 s on 4 vCPUs (AMD EPYC).", "Together these used 2.1 vCPU-hours."]}}